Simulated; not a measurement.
{"formula": "ZnSnSbAs", "space_group": "I2_12_12_1", "property": "lattice thermal conductivity", "of": {"temperature_K": 300}, "method": {"name": "the phonons' Boltzmann equation with three-phonon, four-phonon and isotope scattering but none by electrons, and wave-like tunnelling between branches, on forces from r²SCAN+rVV10", "program": "The DFT code, phono3py 4.13 and FourPhonon 1.3, with our own scripts for the force constants", "known_error": "In our test of r²SCAN near 300 K on 44 crystals that are bonded in three dimensions, it lay typically 13% above single crystals' measured values and 50% above polycrystals', and one in ten was off by a factor of 2. None of those was a metal or a magnet, or held hydrogen."}, "notes": ["Sb and As are ordered here on sites with like surroundings, over which a real sample may mix them at random. The conductivity is the ordered model's. Scattering by disorder is left out, so the disordered alloy's may be several times lower, above all where it mixes unlike masses.", "The conductivity is a mean over directions, for the perfect lattice as it is at 0 K, whether or not that survives to this temperature.", "The force constants were fitted to the forces in 178 randomly displaced supercells, without the long-range forces of Born charges, which need a gap.", "The strongest bonds set the cubic forces' share, which says little of a loosely held atom.", "The carriers' medians are weighted by the heat that each mode carries, and that of the free path needn't be the product of the other two. These medians follow whichever modes still carry the heat, so more scattering can raise them.", "Branches are counted from the lowest at each wavevector.", "The phonons' mesh has 1,210 wavevectors, and a listed mode's share of the heat is that of all its equivalent wavevectors together. The modes nearest Γ also stand for the longer waves that the mesh misses, so their shares, and those of the lowest frequencies, depend on the mesh.", "Tunnelling between branches is in the conductivity, and is left out of the shares of the heat and of the medians.", "The grains' walls are taken to scatter every phonon. The values by axis within one grain include tunnelling.", "The heat capacity and the diffusivity too are the vibrations' alone.", "The supercells' electrons are smeared by 0.2 eV, which weakens any anomaly that comes from the Fermi surface.", "Wavevectors q are in the reciprocal axes of the conventional cell.", "The values leave out spin–orbit coupling."], "caution": "The crystal's structure or ground state is in some doubt; see the notes after the results.", "structure": {"cell": {"a": 6.065, "b": 6.054, "c": 12.178}, "sites": [["Zn", "4c", 0, 0.25, 0.1375], ["Sn", "4c", 0, 0.25, 0.6307], ["Sb", "4b", 0.25, 0.4672, 0], ["As", "4a", 0.2314, 0, 0.25]], "relaxed_in": "r²SCAN+rVV10", "starting_structure": "a calculated one from the Open Quantum Materials Database"}, "values": {"conductivity_W_per_m_K": 11, "conductivity_by_axis_W_per_m_K": {"a": 12, "b": 12, "c": 11}, "isotopically_pure_conductivity_W_per_m_K": 12, "conductivity_in_100_nm_grains_W_per_m_K": 4.9, "conductivity_by_axis_within_one_100_nm_grain_W_per_m_K": {"a": 5.2, "b": 5.0, "c": 4.3}, "frequency_below_which_heat_is_carried_in_100_nm_grains_cm-1": {"50%": 51, "90%": 106}, "percent_of_heat_by_the_lowest_three_branches_in_100_nm_grains": 53, "lattice_thermal_diffusivity_mm2_per_s": 8.0, "isochoric_heat_capacity_MJ_per_m3_K": 1.42, "heat_carriers": {"median_free_path_nm": 180, "median_speed_km_per_s": 2.1, "median_lifetime_ps": 88, "percent_of_heat_capacity_that_carries_half_the_heat": 1.0}, "frequency_below_which_heat_is_carried_cm-1": {"50%": 35, "90%": 82}, "percent_of_heat_by_frequency_cm-1": {"0 to 20": 20, "20 to 40": 38, "40 to 60": 22, "60 to 80": 9, "80 to 100": 5, "100 to 120": 2, "over 120": 3}, "percent_of_heat_by_branch": {"1": 28, "2": 26, "3": 22, "4": 2, "5": 2, "6": 3, "7 to 24": 16}, "modes_that_carry_the_most_heat": [{"branch": 3, "at": "q = (1/11, 1/11, 1/5)", "equivalent_wavevectors": 8, "frequency_cm-1": 38, "speed_km_per_s": 4.1, "lifetime_ps": 89, "percent_of_heat": 2.4}, {"branch": 3, "at": "q = (0, 1/11, 0)", "equivalent_wavevectors": 2, "frequency_cm-1": 19, "speed_km_per_s": 3.8, "lifetime_ps": 340, "percent_of_heat": 2.3}, {"branch": 3, "at": "q = (1/11, 0, 0)", "equivalent_wavevectors": 2, "frequency_cm-1": 19, "speed_km_per_s": 3.8, "lifetime_ps": 320, "percent_of_heat": 2.2}, {"branch": 3, "at": "q = (1/11, 1/11, 0)", "equivalent_wavevectors": 4, "frequency_cm-1": 29, "speed_km_per_s": 4.0, "lifetime_ps": 160, "percent_of_heat": 2.2}, {"branch": 3, "at": "q = (0, 0, 1/5)", "equivalent_wavevectors": 2, "frequency_cm-1": 21, "speed_km_per_s": 3.8, "lifetime_ps": 270, "percent_of_heat": 2.2}, {"branch": 3, "at": "q = (1/11, 0, 1/5)", "equivalent_wavevectors": 4, "frequency_cm-1": 31, "speed_km_per_s": 4.0, "lifetime_ps": 140, "percent_of_heat": 2.0}, {"branch": 3, "at": "q = (0, 1/11, 1/5)", "equivalent_wavevectors": 4, "frequency_cm-1": 31, "speed_km_per_s": 3.9, "lifetime_ps": 150, "percent_of_heat": 2.0}, {"branch": 2, "at": "q = (1/11, 1/11, 1/5)", "equivalent_wavevectors": 8, "frequency_cm-1": 18, "speed_km_per_s": 1.8, "lifetime_ps": 250, "percent_of_heat": 1.3}], "heat_capacity_weighted_anharmonic_linewidth_percent_of_frequency": 1.0, "cubic_forces_at_classical_thermal_displacements_percent_of_harmonic": 18, "four_phonon_percent_of_heat_carrying_phonons_scattering": 12, "tunnelling_percent_of_conductivity": 1}, "ground_state": {"method": "r²SCAN+rVV10", "program": "dft", "energy_above_hull_meV_per_atom": 27, "magnetic_order": "none"}, "notes_on_the_results": {"notes": ["In r²SCAN+rVV10 the crystal has no gap, or one of under 0.1 eV. Heat that electrons carry, which is most of a good metal's, is left out, and so is their scattering of phonons. In our test, InAs, InSb and black phosphorus, whose calculated gaps are under 0.1 eV, came within 13% of their measured conductivities. Cu, TiC and θ-TaN came within 15% of the lattice's part in published calculations that have that scattering, but W was 4 times as high. Al was about 2 to 3.5 times as high as published even without it. TiN, HfN, TaC and NbC, which were checked for their high values, were 4 to 9 times as high as published lattice parts.", "The conductivity would be 15% higher without four-phonon scattering, and 1% lower in the relaxation-time approximation.", "Our own correction for the longest sound waves, which phono3py's mesh samples poorly, gives 12% of the conductivity.", "By the fitted force constants, the lowest optical mode at Γ is 53 cm⁻¹, with 31% of its kinetic energy on Sn, 25% on Zn, 23% on Sb and 21% on As; and the lowest mode of the waves that double the cell, at q = (1/2, 1/2, 0), is 39 cm⁻¹, with 56% of its kinetic energy on Sb, 27% on Sn and 16% on Zn. Under 40 cm⁻¹ the fit can be off by tens of cm⁻¹, and can hide a weak instability. A mode can be low because its atoms are heavy, so these shares needn't show which atom is held most loosely.", "A separate calculation of its harmonic spectrum, by frozen waves, found no imaginary mode at its own wavevectors.", "The remaining notes are on the crystal's structure and ground state.", "The ground state's bands, in r²SCAN+rVV10, touch or overlap only slightly, and that functional can close a real gap."]}, "run_times": {"this_property": ["Drawing of randomly displaced supercells: 1 s on 4 vCPUs (Intel Xeon).", "r²SCAN+rVV10 single point, 182 runs: from 12 s (32 atoms, 16 k-points) to 59 s (40 atoms, 60 k-points) on 16 vCPUs, summing to 68 min.", "phono3py and FourPhonon, phonon Boltzmann transport with three-phonon scattering and randomly sampled four-phonon processes, after a fit of force constants to given forces (8 atoms, 1,210 three-phonon q-points): 4.9 min on 16 vCPUs (AMD EPYC).", "Together these used 19 vCPU-hours."]}}